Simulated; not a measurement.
{"formula": "In2Ge2O7", "space_group": "C2/m", "property": "Seebeck coefficient against doping and temperature", "of": {"carriers": "electrons"}, "method": {"name": "Boltzmann equation at a constant relaxation time, on r²SCAN's bands with spin–orbit coupling", "program": "The DFT code and BoltzTraP2 26.3.1", "known_error": "In our only tests with gaps over 1 eV in r²SCAN, on three oxides and TiCoSb, whose gaps reach 2.2 eV, it fell short of all 14 measured coefficients, typically by a third."}, "notes": ["BoltzTraP2 interpolated the bands from 209 k-points that symmetry leaves distinct, and misses further points near the edges by about 2 meV.", "Each mass is that of one parabolic band with as many electrons and the same conductivity or Seebeck coefficient.", "The values without an axis are for grains of all orientations side by side. In so low a symmetry the axes are the conductivity's principal ones, which are found anew at each doping and temperature.", "While one sign of carrier conducts, the coefficient depends on how the relaxation time changes with energy, and not on its length. The second set of values has scattering in proportion to the density of states, which in doped crystals missed measurements by more, nearly always falling short, and sometimes had the wrong sign.", "The highest power factor is sought among the dopings of 10¹⁷ to 10²¹ per cm³ that give the coefficient the carriers' own sign, and leave the Fermi level within 0.5 eV of the gap.", "Doping only moves the Fermi level in the static crystal's bands, which is crude at 10²¹ per cm³. Phonon drag and polarons are left out, and whether the crystal can be so doped or so heated isn't calculated.", "The remaining notes are on the crystal's structure and ground state.", "The gap in r²SCAN is typically 20 to 30% too narrow, by our tests."], "caution": "Some of these results are doubtful; see the notes after them.", "values": {"net_doping_per_cm3": [1e+18, 1e+19, 1e+20, 1e+21], "seebeck_coefficient_microvolt_per_K": {"300 K": [-325, -145, -39, null], "600 K": [-415, -224, -76, null], "900 K": [-470, -275, -109, null]}, "seebeck_coefficient_with_scattering_by_density_of_states_microvolt_per_K": {"300 K": [-276, -107, -21, null], "600 K": [-365, -178, -45, null], "900 K": [-417, -225, -69, null]}, "seebeck_coefficient_by_axis_microvolt_per_K": {"best conducting": {"300 K": [-325, -145, -39, null], "600 K": [-416, -224, -77, null], "900 K": [-470, -275, -110, null]}, "second": {"300 K": [-325, -145, -39, null], "600 K": [-416, -224, -77, null], "900 K": [-470, -276, -110, null]}, "third": {"300 K": [-325, -145, -39, null], "600 K": [-415, -224, -76, null], "900 K": [-469, -274, -108, null]}}, "conductivity_over_relaxation_time_1e18_per_ohm_m_s": {"300 K": [0.1, 1.0, 9.0, null], "600 K": [0.099, 0.97, 8.9, null], "900 K": [0.095, 0.94, 8.7, null]}, "conductivity_over_relaxation_time_by_axis_1e18_per_ohm_m_s": {"best conducting": {"300 K": [0.11, 1.1, 9.5, null], "600 K": [0.1, 1.0, 9.4, null], "900 K": [0.1, 0.99, 9.2, null]}, "second": {"300 K": [0.1, 1.0, 9.0, null], "600 K": [0.098, 0.97, 8.9, null], "900 K": [0.094, 0.94, 8.7, null]}, "third": {"300 K": [0.098, 0.96, 8.6, null], "600 K": [0.094, 0.93, 8.5, null], "900 K": [0.091, 0.9, 8.3, null]}}, "fermi_level_above_the_conduction_band_bottom_eV": {"300 K": [-0.03, 0.05, 0.27, null], "600 K": [-0.12, 0.02, 0.26, null], "900 K": [-0.23, -0.04, 0.25, null]}, "conductivity_mass_in_electron_masses": {"300 K": [0.28, 0.28, 0.31, null], "600 K": [0.29, 0.29, 0.32, null], "900 K": [0.3, 0.3, 0.32, null]}, "seebeck_mass_in_electron_masses": {"300 K": [0.27, 0.27, 0.28, null], "600 K": [0.27, 0.27, 0.28, null], "900 K": [0.28, 0.28, 0.29, null]}, "highest_power_factor_over_relaxation_time_1e10_W_per_m_K2_s": {"300 K": 2.1, "600 K": 5.9, "900 K": 11}, "doping_at_that_power_factor_per_cm3": {"300 K": 1e+19, "600 K": 3e+19, "900 K": 7e+19}, "seebeck_coefficient_at_that_power_factor_microvolt_per_K": {"300 K": -130, "600 K": -135, "900 K": -134}, "gap_of_these_bands_eV": 2.75}, "structure": {"cell": {"a": 6.7, "b": 8.825, "c": 4.944, "beta": 102.47}, "sites": [["In", "4g", 0, 0.3072, 0], ["Ge", "4i", 0.2338, 0, 0.407], ["O", "2c", 0, 0, 0.5], ["O", "4i", 0.4087, 0, 0.7269], ["O", "8j", 0.2399, 0.1654, 0.2116]], "relaxed_in": "r²SCAN", "starting_structure": "a measured one from the Crystallography Open Database"}, "ground_state": {"method": "r²SCAN", "program": "dft", "energy_above_hull_meV_per_atom": 0, "magnetic_order": "none"}, "notes_on_the_results": {"notes": ["The bands have a gap of 2.75 eV, against a gap of 2.75 eV without spin–orbit coupling.", "Within 0.3 eV of their bottom, the conduction bands have minima at Γ (one valley).", "A null Seebeck coefficient at one doping is where the Fermi level would lie over 0.5 eV beyond the gap, which wasn't calculated."]}, "run_times": {"this_property": ["r²SCAN+SOC single point with band energies, 3 runs (11 atoms, 75 k-points): from 18 s (bands at 46 k-points) to 25 s (bands at 102 k-points) on 16 vCPUs (AMD EPYC), summing to 66 s.", "BoltzTraP2, band interpolation and Boltzmann transport (11 atoms, 9 bands, 209 irreducible k-points): 8 s on 4 vCPUs (Intel Xeon).", "BoltzTraP2, band interpolation and search for valleys (11 atoms, 9 bands, 209 irreducible k-points): 3 s on 4 vCPUs (Intel Xeon).", "Together these used 18 vCPU-minutes."]}}